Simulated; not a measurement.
{"formula": "Ta5Nb6Rh", "space_group": "Cmmm", "property": "orbital make-up of the electronic states", "method": {"name": "r²SCAN, with Löwdin's projections of the states", "program": "our DFT code", "known_error": "In our tests on 61 crystals, our DFT code and VASP agreed within 0.05 eV on a centre and 1 point on a share nine times in ten, but another choice of orbitals often changes a share by 10 to 60% of itself, and typically moves a centre by 0.1 eV, or by 0.3 for an early metal's d and 0.7 for a metal's p."}, "notes": ["Our DFT code projects the states on free atoms' orbitals, made orthogonal by Löwdin's method, and our own script averages over energy, so counts and shares are approximate.", "A shell's centre is the mean energy of the middle 80% of its filled states, over all its element's atoms, and its marks are the means around their 10% and 90% points. Its count includes its share of the bonds, so a formally empty shell has one too.", "Energies are from the Fermi level, and states are counted down to −12 eV, or −17 for Ta 5d and Nb 4d. A shell may have gaps between its marks, so its centre is a mean and needn't be a level. Weight in a distant band can pull a mark far out, and the centre too.", "Densities of states are of both spins, and are converged to about 5%, except beside narrow peaks and in dips. Those at the Fermi level are averaged over about 0.1 eV, so beside a steep edge they take in its tail.", "The rest of the states lies in shells that aren't named, such as most elements' outer s, or in no orbital, as between the atoms. Most metals' empty p shells aren't projected on, so their neighbours' counts and shares take in part of that weight.", "These states are calculated without spin–orbit coupling, which would split Ta 5d."], "values": {"filled_shells": {"Ta 5d": {"electrons_per_atom": 4.0, "centre_eV": -1.73, "lower_mark_eV": -3.7, "upper_mark_eV": -0.3}, "Nb 4d": {"electrons_per_atom": 4.3, "centre_eV": -1.89, "lower_mark_eV": -3.9, "upper_mark_eV": -0.4}, "Rh 4d": {"electrons_per_atom": 8.1, "centre_eV": -3.15, "lower_mark_eV": -4.2, "upper_mark_eV": -1.4}}, "states_at_the_fermi_level_per_eV_per_atom": 1.01, "mean_states_per_eV_per_atom_in_ranges_from_the_fermi_level": {"−1.5 to 0 eV": 1.33, "−0.3 to 0 eV": 1.2, "0 to 0.3 eV": 0.83, "0 to 1.5 eV": 0.7}, "shares_at_the_fermi_level_percent": {"Nb 4d": 44, "Ta 5d": 39, "Rh 4d": 2, "the rest": 14}, "states_at_the_fermi_level_per_eV_per_atom_of_its_element": {"Ta 5d": 0.95, "Nb 4d": 0.9, "Rh 4d": 0.29}}, "structure": {"cell": {"a": 4.642, "b": 13.817, "c": 6.582}, "sites": [["Ta", "2a", 0, 0, 0], ["Ta", "4i", 0, 0.3345, 0], ["Ta", "4j", 0, 0.332, 0.5], ["Nb", "4l", 0, 0.5, 0.252], ["Nb", "8n", 0, 0.1655, 0.2518], ["Rh", "2d", 0, 0, 0.5]], "relaxed_in": "r²SCAN", "starting_structure": "a calculated one from the Alexandria database"}, "ground_state": {"method": "r²SCAN", "program": "our DFT code", "energy_above_hull_meV_per_atom": 45, "magnetic_order": "none"}, "repeats": [{"of": "the analysis of the shells", "report": ["Our own script projected VASP's r²SCAN states of our DFT code's structure on free atoms' orbitals, made orthogonal by Löwdin's method, so counts and shares are approximate.", "Filled states per atom, of the shells that this analysis covers, with their centre, and in brackets their mean energies around the 10% and the 90% mark: Ta 5d, 4.0 electrons at −1.72 eV (−3.68 to −0.33); Nb 4d, 4.3 electrons at −1.89 eV (−3.90 to −0.37); Rh 4d, 8.1 electrons at −3.15 eV (−4.15 to −1.42).", "Energies are from the Fermi level, and states are counted down to −12 eV, or −17 for Ta 5d and Nb 4d. A shell may have gaps between its marks, and a little weight in a distant band can pull either one far out."]}, {"of": "the analysis of the Fermi level", "report": ["Our own script projected VASP's r²SCAN states of our DFT code's structure on free atoms' orbitals, made orthogonal by Löwdin's method, so counts and shares are approximate.", "States at the Fermi level, per eV and per atom of each element: Ta 5d 0.922, Nb 4d 0.870 and Rh 4d 0.282. So the states there are 39% Ta 5d, 45% Nb 4d, 2% Rh 4d and 14% in other orbitals.", "All the states, of both spins, per eV and atom: 0.977 at the Fermi level. Below it they average 1.199 over 0.3 eV and 1.329 over 1.5 eV, and above it 0.831 and 0.698.", "Within 1.5 eV of the Fermi level, and averaged over about 0.1 eV, that density is highest (1.53) at −0.45 eV. It is lowest (0.49) at the upper end of that range."]}], "notes_on_the_results": {"notes": ["Within 1.5 eV of the Fermi level the density of states, per eV and atom and averaged over about 0.1 eV, is highest (1.53) at −0.45 eV. Within 1.5 eV of the Fermi level it is lowest (0.49) at the upper end of that range."]}, "run_times": {"this_property": ["Our DFT code, r²SCAN single point with density of states (12 atoms, 384 k-points, 2,250-point k-mesh for the density of states): 63 s on 16 vCPUs (AMD EPYC)."]}}